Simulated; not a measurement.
{"formula": "C24H34O2S2", "space_group": "P-1", "property": "refractive index and optical absorption", "method": {"name": "r²SCAN+rVV10 by independent particles, moved to HSE06's gap, without excitons, local fields, phonons or spin–orbit coupling", "program": "dft", "known_error": "In our tests on three crystals of molecules or rare-gas atoms the refractive index was 6 to 9% too high, partly because their relaxed cells are denser than the measured ones."}, "notes": ["Local fields, which are strong in a molecule or a molecular ion, would lower the index most along its bonds, and can halve the birefringence, though they hardly changed a carbonate's.", "The onsets rest on HSE06's gap, which is too narrow in such crystals, and leave out excitons, which lower a real edge and so take back much of that error, or reverse it. In our two tests, that gap lay 0.3 and 0.4 eV above the measured edge of absorption.", "Coordinates of k are in the reciprocal axes of the conventional cell.", "The remaining notes are on the crystal's structure and ground state.", "In a crystal of molecules, the gap in r²SCAN+rVV10 was typically 35 to 45% narrower than by G₀W₀ in our tests."], "values": {"refractive_index_at_long_wavelengths": 1.74, "electronic_permittivity": 3.03, "refractive_index_at_589_nm": 1.79, "refractive_index_at_589_nm_by_polarisation": {"at 47° from a": 1.59, "at 40° from c": 1.82, "at 33° from b": 1.94}, "birefringence_at_long_wavelengths": 0.285, "birefringence_at_589_nm": 0.351, "abbe_number": 19, "onset_of_direct_absorption_at_1_per_μm_eV": 3.86, "onset_above_band_gap_eV": 0.07, "onset_of_direct_absorption_at_10_per_μm_eV": 3.91, "direct_absorption_at_589_nm_per_μm": 0, "efficiency_of_an_ideal_solar_cell_0.5_μm_thick_by_direct_absorption_percent": 0.1}, "structure": {"cell": {"a": 4.965, "b": 6.951, "c": 15.914, "alpha": 98.21, "beta": 93.86, "gamma": 96.42}, "sites": [["C", "2i", 0.0653, 0.4902, 0.3492], ["C", "2i", 0.0975, 0.2094, 0.6184], ["C", "2i", 0.1009, 0.398, 0.6004], ["C", "2i", 0.1863, 0.2703, 0.9358], ["C", "2i", 0.1954, 0.5924, 0.2923], ["C", "2i", 0.2041, 0.051, 0.9218], ["C", "2i", 0.2417, 0.0504, 0.5828], ["C", "2i", 0.3773, 0.5186, 0.2272], ["C", "2i", 0.3889, 0.9865, 0.8533], ["C", "2i", 0.4124, 0.303, 0.2253], ["C", "2i", 0.4141, 0.7683, 0.8452], ["C", "2i", 0.4283, 0.088, 0.5144], ["H", "2i", 0.0004, 0.9708, 0.9048], ["H", "2i", 0.0534, 0.3109, 0.9859], ["H", "2i", 0.0819, 0.338, 0.353], ["H", "2i", 0.1073, 0.3183, 0.8775], ["H", "2i", 0.2121, 0.2152, 0.2159], ["H", "2i", 0.221, 0.455, 0.553], ["H", "2i", 0.2104, 0.6851, 0.8335], ["H", "2i", 0.2761, 0.0058, 0.9817], ["H", "2i", 0.2954, 0.5415, 0.164], ["H", "2i", 0.3114, 0.0207, 0.7917], ["H", "2i", 0.3096, 0.1291, 0.4607], ["H", "2i", 0.3871, 0.3533, 0.9544], ["H", "2i", 0.4084, 0.9294, 0.1318], ["H", "2i", 0.4244, 0.7832, 0.4619], ["H", "2i", 0.4231, 0.3927, 0.7616], ["H", "2i", 0.4947, 0.7206, 0.7131], ["H", "2i", 0.5002, 0.2644, 0.0938], ["O", "2i", 0.2105, 0.8906, 0.6078], ["S", "2i", 0.1148, 0.8285, 0.3018]], "relaxed_in": "r²SCAN+rVV10", "starting_structure": "a measured one from the Crystallography Open Database"}, "ground_state": {"method": "r²SCAN+rVV10", "program": "dft", "energy_above_hull_meV_per_atom": 101, "magnetic_order": "none"}, "notes_on_the_results": {"notes": ["Every transition is moved up by 0.73 eV, which makes the least direct gap 3.85 eV, as in HSE06. The band gap in HSE06 is 3.79 eV, and without phonons nothing is absorbed between the two.", "The transition across r²SCAN+rVV10's least direct gap, at the zone-boundary point k = (0.5, 0, 0), is forbidden or nearly so: its Kane energy 2|p|²/m is under 0.01 eV. The first transition at that point whose mean Kane energy is 1 eV or more lies 0.05 eV higher. But absorption is strong just above that gap, so the transition across the least direct gap doesn't describe the edge.", "Some polarisation reaches 1 per μm at 3.85 eV, and at 4.43 eV all of them do, a spread of 0.58 eV. The first polarisation lies at 44° from a and the last at 47° from a, 83° apart.", "Up to 11 eV, the mean ε₂, smoothed by 0.1 eV, has peaks of 3.7 at 4.3 eV, 1.2 at 4.9 eV, 2.3 at 6.9 eV and 1.5 at 8.3 eV."]}, "run_times": {"this_property": ["HSE06 single point with band energies (62 atoms, 12 k-points, bands at 7 k-points): 30 s on 16 vCPUs (AMD EPYC).", "r²SCAN+rVV10 single point with independent-particle optics (62 atoms, 36 k-points, 216 bands, k·p interpolation between the k-points): 39 s on 16 vCPUs (AMD EPYC).", "r²SCAN+rVV10 single point with independent-particle optics (62 atoms, 36 k-points, 1 k-point for the optics, 84 empty bands): 29 s on 16 vCPUs (AMD EPYC).", "Together these used 26 vCPU-minutes."]}}